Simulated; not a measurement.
{"formula": "Cs2PbCl6", "space_group": "Fm-3m", "property": "infrared spectrum", "method": {"name": "r²SCAN+rVV10, from the harmonic vibrations at Γ and the Born charges, with the response to a field in r²SCAN", "program": "dft", "known_error": "In our tests of r²SCAN on 200 measured infrared and Raman lines of 41 crystals, half of the frequencies were within 1.6% and nine in ten within 7%, soft ones worst, but no intensity was compared with a measurement."}, "notes": ["By symmetry, the optical modes are A1g + Eg + 2T2g, seen in Raman spectra alone; 3T1u, seen in infrared spectra alone; and T1g + T2u, seen in neither.", "Only a few kinds of bond are examined in naming a mode's motion, so it may also stretch others.", "The lines are at their harmonic, transverse frequencies. Stability away from Γ wasn't calculated. Intensities are areas, averaged over directions and for a mole of the formula as it's written. A relative one has the largest as 100, and is null where symmetry forbids the line. Only the main shares of the kinetic energy are given.", "The values leave out spin–orbit coupling.", "The remaining notes are on the crystal's structure and ground state.", "The gap of a halide in r²SCAN+rVV10 is typically 25 to 35% too narrow, by our tests."], "values": {"infrared_active_lines": 3, "strongest_line_cm-1": 263, "its_intensity_km_per_mol": 419, "total_intensity_km_per_mol": 788, "highest_polar_longitudinal_frequency_cm-1": 280, "lines": [{"frequency_cm-1": 53, "symmetry": "T2g", "relative_intensity": null, "raman_active": true, "kinetic_energy": "Cs 98%"}, {"frequency_cm-1": 62, "symmetry": "T1g", "relative_intensity": null, "raman_active": false, "kinetic_energy": "Cl 100%", "motion": "turns PbCl₆ groups"}, {"frequency_cm-1": 62, "symmetry": "T1u", "relative_intensity": 15, "raman_active": false, "kinetic_energy": "Cs 59%, Pb 29%"}, {"frequency_cm-1": 108, "symmetry": "T2u", "relative_intensity": null, "raman_active": false, "kinetic_energy": "Cl 100%", "motion": "bends PbCl₆ groups"}, {"frequency_cm-1": 136, "symmetry": "T1u", "relative_intensity": 73, "raman_active": false, "kinetic_energy": "Cl 75%, Pb 22%", "motion": "bends PbCl₆ groups"}, {"frequency_cm-1": 148, "symmetry": "T2g", "relative_intensity": null, "raman_active": true, "kinetic_energy": "Cl 98%", "motion": "bends PbCl₆ groups"}, {"frequency_cm-1": 218, "symmetry": "Eg", "relative_intensity": null, "raman_active": true, "kinetic_energy": "Cl 100%", "motion": "stretches Pb–Cl antisymmetrically"}, {"frequency_cm-1": 263, "symmetry": "T1u", "relative_intensity": 100, "raman_active": false, "kinetic_energy": "Cl 81%, Pb 19%", "motion": "stretches Pb–Cl antisymmetrically"}, {"frequency_cm-1": 273, "symmetry": "A1g", "relative_intensity": null, "raman_active": true, "kinetic_energy": "Cl 100%", "motion": "stretches Pb–Cl symmetrically"}]}, "structure": {"cell": {"a": 10.363}, "sites": [["Cs", "8c", 0.25, 0.25, 0.25], ["Pb", "4a", 0, 0, 0], ["Cl", "24e", 0.2454, 0, 0]], "relaxed_in": "r²SCAN+rVV10", "starting_structure": "a measured one from the Crystallography Open Database"}, "ground_state": {"method": "r²SCAN+rVV10", "program": "dft", "energy_above_hull_meV_per_atom": 0, "magnetic_order": "none"}, "notes_on_the_results": {"notes": ["The Born charges, as means over directions and each element's atoms, are 1.32 for Cs, 3.39 for Pb and −1.00 for Cl. A line's dipole needn't follow from the mean Born charges, since their principal values run from −1.46 to −0.78 for Cl. A flat surface's strongest phonon polariton, at which the permittivity is −1, lies at 276 cm⁻¹."]}, "run_times": {"this_property": ["r²SCAN+rVV10 finite-difference Γ-point phonons with their ground state (9 atoms, 4×4×4 k-mesh): 19 s on 16 vCPUs (AMD EPYC).", "r²SCAN DFPT permittivity and Born charges with their ground state (9 atoms, 4×4×4 k-mesh, further k-points of its own for the field's response): 21 s on 4 vCPUs (AMD EPYC).", "Together these used 6.5 vCPU-minutes."]}}